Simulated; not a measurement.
{"formula": "KSbSe2", "space_group": "P2/c", "property": "relaxed structure and ground state", "method": {"name": "PBE0", "program": "dft", "in_general": "The crystal is relaxed with density functional theory in a plane-wave PAW code, using PBE0, a hybrid functional with a quarter of exact exchange, with spin. DFT starts from a learned potential's guess (PET-MAD or PET-OMat) where that lies near the starting structure, and from the starting structure too where the guess goes far. A few collinear magnetic orders are tried wherever a moment survives, and the relaxation keeps the starting symmetry unless such an order lowers it. All this is at 0 K, for perfectly ordered crystals, without zero-point energy, spin–orbit coupling, a Hubbard U or long-range dispersion forces. Here r²SCAN relaxes each crystal first and searches its magnetic orders. PBE0 then relaxes it again on a coarser k-mesh, and its energy is corrected to the usual mesh by the change that r²SCAN shows between the two. In HSE06, where we tested it, that leaves an error of about 2 meV per atom in an insulator, and up to 20 in a metal. Where both functionals give a crystal no moments and a gap of over 0.15 eV, and r²SCAN shows that the coarser mesh displaces its structure, that is corrected in the same way.", "caveats": ["Here k is in the reciprocal axes of the conventional cell. PBE0 is meant for wide gaps. In our tests, those that it put under 5 eV were 0.5 eV too wide on average, though ZnO's and AgCl's were a little too narrow."]}, "structure": {"cell": {"a": 6.616, "b": 6.608, "c": 13.308, "beta": 112.08}, "sites": [["K", "4g", 0.1384, 0.2382, 0.1197], ["Sb", "4g", 0.4165, 0.2977, 0.8787], ["Se", "4g", 0.2176, 0.271, 0.6457], ["Se", "4g", 0.3673, 0.3187, 0.3853]], "relaxed_in": "PBE0", "starting_structure": "a measured one from the Crystallography Open Database", "before_relaxation": {"space_group": "P-1", "cell": {"a": 6.445, "b": 6.45, "c": 12.481, "alpha": 99.25, "beta": 99.44, "gamma": 103.16}, "sites": [["K", "2i", 0.0637, 0.3241, 0.1536], ["K", "2i", 0.4159, 0.7264, 0.5868], ["Sb", "2i", 0.0792, 0.1955, 0.6512], ["Sb", "2i", 0.4912, 0.7759, 0.086], ["Se", "2i", 0.0631, 0.2142, 0.4057], ["Se", "2i", 0.1036, 0.2157, 0.8792], ["Se", "2i", 0.4758, 0.8173, 0.8646], ["Se", "2i", 0.4909, 0.2526, 0.6762]]}}, "values": {"volume_Å3_per_atom": 33.7, "density_g_per_cm3": 3.93, "formation_energy_eV_per_atom": -0.777, "band_gap_eV": 2.55, "least_direct_gap_eV": 2.65, "magnetic_order": "none"}, "measured": ["The calculation began from the structure of COD 7221206 (Zeitschrift für Naturforschung B 32, 1346, 1977)."], "notes_on_the_results": {"notes": ["Relaxed KSbSe₂: space group P2/c, 16 atoms in the primitive cell, 33.70 Å³ per atom, 3.93 g/cm³", "The crystal began in space group P-1 with 16 atoms in the primitive cell, and ended within 0.03 Å of this higher symmetry.", "Neighbours: K has 6 Se at 3.28 to 3.44 Å [KSe₆ octahedron, angles 71 to 106°]. Sb has 4 Se (2 at 2.56 to 2.57 and 2 at 2.88 to 2.92 Å, the nearest two 102° apart) [SbSe₄, with angles of 86 to 178°]. Se1 has 2 Sb at 2.57 and 2.88 Å (94° apart) and 3 K (1 at 3.28, 1 at 3.40 and 1 at 3.44 Å). Se2 has 2 Sb at 2.56 and 2.92 Å (94° apart) and 3 K (1 at 3.32, 1 at 3.34 and 1 at 3.36 Å). The shortest Sb–Sb distance is 3.98 Å.", "Formation energy: −0.777 eV per atom, from bcc K (space group Im-3m), rhombohedral Sb (space group R-3m) and trigonal Se (space group P3_121).", "Magnetism: no moments.", "r²SCAN had relaxed the crystal to 31.54 Å³ per atom.", "Band gap (PBE0): 2.55 eV, indirect, from the zone-boundary point k = (0, 0.5, 0) to the zone-boundary point k = (0.5, 0.5, 0). The least direct gap is 2.65 eV, at the zone-boundary point k = (0.5, 0.5, 0). On this structure r²SCAN's gap is 1.46 eV, and its least direct gap is 1.58 eV. Here k is in the reciprocal axes of the conventional cell. PBE0 is meant for wide gaps. In our tests, those that it put under 5 eV were 0.5 eV too wide on average, though ZnO's and AgCl's were a little too narrow."]}, "run_times": {"this_calculation": ["r²SCAN single point, 3 runs (16 atoms): from 10 s (80 k-points) to 21 s (100 k-points) on 16 vCPUs, summing to 47 s.", "r²SCAN single point (16 atoms, 12 k-points): 6 s on 4 vCPUs (AMD EPYC).", "r²SCAN relaxation (16 atoms, 24 k-points, 9 steps): 27 s on 16 vCPUs (Intel Xeon).", "PBE0 relaxation (16 atoms, 18 k-points, 12 steps): 2.2 min on 32 vCPUs (AMD EPYC).", "PBE0 relaxation (16 atoms, 12 k-points, 5 steps): 1.9 min on 16 vCPUs (AMD EPYC).", "r²SCAN single point with band energies, 2 runs (16 atoms, 18 k-points): 14 s (bands at 30 k-points) and 15 s (bands at 107 k-points) on 16 vCPUs.", "PBE0 single point with band energies (16 atoms, 24 k-points, bands at 2 k-points): 51 s on 32 vCPUs (AMD EPYC).", "Together these used 2.6 vCPU-hours."]}}